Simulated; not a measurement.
{"formula": "HfFeC", "space_group": "P-62m", "property": "optical response and colour of a metal", "method": {"name": "r²SCAN", "program": "dft", "known_error": "In our tests on 21 metals, its reflectance near 633 nm missed the measured one by 4 percentage points in the median, but by 19 to 28 in copper, TiN and AuAl₂, and in an earlier test by 38 in VN."}, "notes": ["The spectrum is that of independent particles, without local fields or spin–orbit coupling. The free electrons' damping isn't calculated, but taken as 0.1 eV. The transitions between bands are smeared by 0.1 eV, and their lifetimes, which would smooth peaks and dips, are left out.", "A reflectance is a flat surface's at normal incidence, and the colour is that of its mirror reflection in daylight. They and ε are means over polarisations. The film is free-standing and has that mean ε, and the sunlight is AM1.5G. The sphere is far smaller than the wavelength, and a value for a range is a mean over photon energy. The dip is the lowest clear local minimum from 390 to 750 nm, and its place is only rough.", "These are the figures of the magnetic order that is given, and can change much with that order. The plasma energy and colour can be far off if the moments are false. Its magnetic order, with its orbitals, has less symmetry than the structure, and so adds to any difference between polarisations. Domains, or warmth, would average that part out.", "The lowest plasmon is taken as the first energy at which ε₁ rises through zero with an ε₂ under 2, or under 5 if that zero is sharp. The strongest peak of energy loss can lie far higher. Over 8 eV ε₁ often grazes zero, so the plasmon can be many eV wide, and another zero could have counted. Its energy hasn't been tested against measurement.", "The remaining notes are on the crystal's structure and ground state.", "A non-collinear magnetic order, of which none was calculated, may be lower.", "r²SCAN can give a metal moments that are too large, or that the real one lacks, and can choose the wrong order."], "caution": "The crystal's structure or ground state is in some doubt; see the notes after the results.", "values": {"unscreened_plasma_energy_of_free_electrons_eV": 2.61, "polarisation_of_plasmon_and_onset": "along c", "lowest_plasmon_eV": 21.74, "interband_onset_eV": null, "reflectance_percent": {"450 nm": 44, "550 nm": 44, "633 nm": 45, "650 nm": 45}, "permittivity_at_633_nm": {"ε1": 8.9, "ε2": 16}, "dip_in_reflectance": {"wavelength_nm": 490, "reflectance_percent": 43}, "interband_ε2": {"0.5 eV": 35, "0.75 eV": 25, "1 eV": 26, "1.25 eV": 23, "1.5 eV": 19, "2 eV": 16, "3 eV": 16, "5 eV": 11}, "colour_CIELAB": {"L*": 72, "a*": 0, "b*": 0, "C*": 0}, "sunlight_absorbed_by_an_opaque_piece_percent": 51, "daylight_through_a_10_nm_film_percent": 27, "width_of_hyperbolic_range_eV": null, "absorption_of_a_small_sphere_in_water_um2_per_um3": {"400 to 700 nm": 10, "700 to 1350 nm": 5.1}, "mean_interband_ε2_from_800_to_2500_nm": 25}, "structure": {"cell": {"a": 6.057, "c": 3.162}, "sites": [["Hf", "3f", 0.4085, 0, 0], ["Fe", "3g", 0.763, 0, 0.5], ["C", "1a", 0, 0, 0], ["C", "2d", "1/3", "2/3", 0.5]], "relaxed_in": "r²SCAN", "starting_structure": "a guess, made by putting other elements into a known structure and scaling its cell"}, "ground_state": {"method": "r²SCAN", "program": "dft", "energy_above_hull_meV_per_atom": 445, "magnetic_order": "ferrimagnetic", "kind_of_order_is_decided_in_this_method": false}, "notes_on_the_results": {"notes": ["The free electrons' plasma energy is 2.61 eV (1.5 across c and 4.0 along c). The plasmon is given for light polarised along c, where the crystal conducts best. That polarisation's ε₁ first rises through zero at 0.87 eV, but with an ε₂ of 25 that is too damped to count as a plasmon. The lowest zero that is sharp, or has little loss, is the plasmon at 21.74 eV.", "For light polarised along c, the ε₂ of the transitions between bands is already over 1 at 0.3 eV, the lowest energy that is looked at, so no onset is given. A clear window, in which it stays under 1 just above the plasmon, is looked for only where the plasmon lies under 5 eV.", "At 633 nm, depending on the polarisation, it reflects 46% across c and 41% along c, a contrast of 6 points by the unrounded values.", "The absorption of a small sphere of it in water has no strong, clear peak between 0.5 and 5 eV, but rises to 40 μm² per μm³ by 5 eV. The sphere's plasmon needs ε₁ near −3.5 and a small ε₂.", "From 6.73 eV to 7.47 eV, ε₁ is negative for one polarisation and positive for another, and that is the widest of several such stretches. But to count as hyperbolic it has to be larger in size than ε₂ in both, and no such range is 0.05 eV wide. Within that stretch it comes nearest at 6.92 eV, where ε is 0.07 + 8.3i across c and −0.90 + 10i along c.", "The order of its spins splits polarisations that the structure makes alike, so its contrast between polarisations and any hyperbolic range may owe something to that order, and aren't given as values.", "The remaining notes are on the crystal's structure and ground state.", "The magnetic order is undecided, since the lowest states are too close to rank with confidence.", "In its magnetic order, a distortion strains the crystal by up to 0.3% and shifts atoms by up to 0.02 Å, which is averaged out in the structure that is given."]}, "run_times": {"this_property": ["r²SCAN single point with independent-particle optics (9 atoms, 1,024 k-points, 134 bands, k·p interpolation between the k-points, spin-polarised): 2.2 min on 16 vCPUs (AMD EPYC)."]}}